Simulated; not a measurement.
{"formula": "Sn2VF6", "space_group": "C2/m", "property": "orbital make-up of the electronic states", "method": {"name": "r²SCAN+U+rVV10 (U = 1 eV on V), with Löwdin's projections of the states", "program": "our DFT code", "known_error": "In our tests on eleven compounds of Cr to Ni, VASP's U, which acts on other orbitals than our DFT code's, gave the d states 1 to 9 points more of the valence edge, in one made the lowest empty state another band's, and moved the d states' centre up by up to 0.4 eV and the anion's p down by up to 0.6 in the five where those were compared, while another choice of orbitals often changes a share by 10 to 60% of itself."}, "notes": ["Our DFT code projects the states on free atoms' orbitals, made orthogonal by Löwdin's method, and our own script averages over energy, so counts and shares are approximate.", "A shell's centre is the mean energy of the middle 80% of its filled states, over all its element's atoms, and its marks are the means around their 10% and 90% points. Its count includes its share of the bonds, so a formally empty shell has one too.", "What a shell has below the lowest energy that is counted, as in the 2s bands of N, O and F, is left out, so its count can be short.", "Energies are from the valence-band top, and states are counted down to −12 eV, or −17 for Sn 5s. A shell may have gaps between its marks, so its centre is a mean and needn't be a level. Weight in a distant band can pull a mark far out, and the centre too.", "The U lowers the filled states of the shell that it acts on and raises the empty ones, so these figures depend on its size.", "The shares of the highest filled and the lowest empty state are means over any states that are degenerate with them. Those within 0.3 eV can differ, since a flatter band nearby can outweigh that state.", "The rest of the states lies in shells that aren't named, such as most elements' outer s, or in no orbital, as between the atoms. Most metals' empty p shells aren't projected on, so their neighbours' counts and shares take in part of that weight.", "These states are calculated without spin–orbit coupling, which would split Sn 5p.", "The remaining notes are on the crystal's structure and ground state.", "In our tests on five chlorides and bromides, the gap in r²SCAN with a U was up to 1.5 eV too narrow. We have tested no fluoride, whose gap may be several eV too narrow.", "r²SCAN+U+rVV10 can choose the wrong magnetic order, or give one to a crystal that really has none."], "caution": "The crystal's structure or ground state is in some doubt; see the notes after the results.", "structure": {"cell": {"a": 9.569, "b": 3.455, "c": 8.131, "beta": 102.05}, "sites": [["Sn", "4i", 0.2104, 0, 0.6936], ["V", "2a", 0, 0, 0], ["F", "4i", 0.1334, 0, 0.2354], ["F", "4i", 0.3514, 0, 0.5163], ["F", "4i", 0.3787, 0, 0.0309]], "relaxed_in": "r²SCAN+U+rVV10 (U = 1 eV on V)", "starting_structure": "a calculated one from the Alexandria database"}, "values": {"filled_shells": {"Sn 5s": {"electrons_per_atom": 1.7, "centre_eV": -5.63, "lower_mark_eV": -9.8, "upper_mark_eV": -2.7}, "Sn 5p": {"electrons_per_atom": 0.9, "centre_eV": -6.13, "lower_mark_eV": -8.3, "upper_mark_eV": -2.8}, "V 3d": {"electrons_per_atom": 3.4, "centre_eV": -0.84, "lower_mark_eV": -6.3, "upper_mark_eV": -0.1}, "F 2p": {"electrons_per_atom": 5.6, "centre_eV": -6.3, "lower_mark_eV": -8.3, "upper_mark_eV": -4.6}}, "shares_within_0.3_eV_of_the_valence_band_top_percent": {"V 3d": 89, "F 2p": 7, "Sn 5p": 1, "Sn 5s": 1, "the rest": 1}, "shares_within_0.3_eV_of_the_conduction_band_bottom_percent": {"Sn 5p": 72, "F 2p": 7, "Sn 5s": 4, "V 3d": 3, "the rest": 13}, "shares_of_the_highest_filled_state_percent": {"V 3d": 85, "F 2p": 9, "Sn 5s": 2, "Sn 5p": 2, "the rest": 2}, "shares_of_the_lowest_empty_state_percent": {"Sn 5p": 69, "F 2p": 6, "V 3d": 5, "Sn 5s": 5, "the rest": 15}}, "ground_state": {"method": "r²SCAN+U+rVV10", "program": "our DFT code", "energy_above_hull_meV_per_atom": 105, "magnetic_order": "antiferromagnetic", "kind_of_order_is_decided_in_this_method": false}, "notes_on_the_results": {"notes": ["The remaining notes are on the crystal's structure and ground state.", "The magnetic order is undecided, since the lowest states are too close to rank with confidence.", "The gap depends on the order: in r²SCAN+U+rVV10 and on the same k-points, another state, with a net moment of 3.0 μB per formula unit, has a gap that is 0.12 eV narrower."]}, "run_times": {"this_property": ["Our DFT code, r²SCAN+U+rVV10 single point with density of states (18 atoms, 84 k-points, 672-point k-mesh for the density of states, spin-polarised): 45 s on 16 vCPUs (AMD EPYC)."]}}